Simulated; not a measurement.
{"formula": "YRu2B2", "space_group": "Fddd", "property": "Bader charges", "method": {"name": "r²SCAN, with Bader's analysis of the density", "program": "our DFT code", "known_error": "In our tests on over 100 crystals, our DFT code's and VASP's mean charges of an element differed by 0.01 e in the median, and by about 0.3 e at most, in perchlorates, where our DFT code's match a calculation with all the electrons."}, "notes": ["A Bader charge is not an oxidation state: in a salt it's usually smaller, and in an alloy it also counts how the atoms share the space.", "Our own script averages the atoms' charges, and gives any maximum of the density on a bond between two like atoms of a non-metal or metalloid to those atoms.", "Electrons between the atoms, as in an electride, count as an atom's unless the density has a maximum there."], "caution": "The crystal's structure or ground state is in some doubt; see the notes after the results.", "values": {"mean_charges_e": {"Y": 1.8, "Ru": -0.53, "B": -0.38}, "mean_basin_volumes_Å3": {"Y": 15.0, "Ru": 18.0, "B": 10.2}}, "structure": {"origin_choice": 2, "cell": {"a": 6.611, "b": 8.903, "c": 9.69}, "sites": [["Y", "8a", 0.125, 0.125, 0.125], ["Ru", "16g", 0.125, 0.125, 0.4865], ["B", "16f", 0.125, 0.4359, 0.125]], "relaxed_in": "r²SCAN", "starting_structure": "a calculated one, made by putting other elements into a structure from the Materials Project or the Crystallography Open Database and relaxing it with the learned potential PET-OMat"}, "ground_state": {"method": "r²SCAN", "program": "our DFT code", "energy_above_hull_meV_per_atom": 0, "magnetic_order": "none"}, "notes_on_the_results": {"notes": ["The remaining notes are on the crystal's structure and ground state.", "Learned potentials relaxed some other structures of this formula and put them higher, and DFT didn't calculate them, so one may still be lower."]}, "run_times": {"this_property": ["Our DFT code, r²SCAN single point with Bader charges (10 atoms, 9×9×9 k-mesh): 46 s on 4 vCPUs (AMD EPYC)."]}}